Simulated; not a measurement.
{"formula": "Cs2PtI6", "space_group": "Fm-3m", "property": "lattice thermal conductivity", "of": {"temperature_K": 300}, "method": {"name": "the phonons' Boltzmann equation with three-phonon, four-phonon and isotope scattering, and wave-like tunnelling between branches, on forces from r²SCAN+rVV10", "program": "The DFT code, phono3py 4.13 and FourPhonon 1.3, with our own scripts for the force constants", "known_error": "In our test of r²SCAN near 300 K on 7 crystals with such strongly damped phonons, it was typically a factor of 1.4 from the measured value, and mostly too low."}, "notes": ["The conductivity is a mean over directions, for the perfect lattice as it is at 0 K, whether or not that survives to this temperature.", "The force constants were fitted to the forces in 56 randomly displaced supercells, with Born charges found by perturbation theory with r²SCAN.", "The strongest bonds set the cubic forces' share, which says little of a loosely held atom.", "The carriers' medians are weighted by the heat that each mode carries, and that of the free path needn't be the product of the other two. These medians follow whichever modes still carry the heat, so more scattering can raise them.", "Branches are counted from the lowest at each wavevector.", "The phonons' mesh has 1,331 wavevectors, and a listed mode's share of the heat is that of all its equivalent wavevectors together. The modes nearest Γ also stand for the longer waves that the mesh misses, so their shares, and those of the lowest frequencies, depend on the mesh. The four-phonon rates are sampled at random, so the lifetime and share of a mode that is scattered mostly that way can be far off.", "Tunnelling between branches is in the conductivity, and is left out of the shares of the heat and of the medians.", "Wavevectors q are in the reciprocal axes of the conventional cell.", "The values leave out spin–orbit coupling."], "caution": "Some of these results are doubtful; see the notes after them.", "structure": {"cell": {"a": 11.329}, "sites": [["Cs", "8c", 0.25, 0.25, 0.25], ["Pt", "4a", 0, 0, 0], ["I", "24e", 0.2378, 0, 0]], "relaxed_in": "r²SCAN+rVV10", "starting_structure": "a measured one from the Crystallography Open Database"}, "values": {"conductivity_W_per_m_K": 0.33, "isotopically_pure_conductivity_W_per_m_K": 0.33, "conductivity_in_100_nm_grains_W_per_m_K": 0.28, "frequency_below_which_heat_is_carried_in_100_nm_grains_cm-1": {"50%": 21, "90%": 54}, "percent_of_heat_by_the_lowest_three_branches_in_100_nm_grains": 74, "lattice_thermal_diffusivity_mm2_per_s": 0.32, "isochoric_heat_capacity_MJ_per_m3_K": 1.01, "heat_carriers": {"median_free_path_nm": 8.6, "median_speed_km_per_s": 1.2, "median_lifetime_ps": 5.2, "percent_of_heat_capacity_that_carries_half_the_heat": 1.1}, "frequency_below_which_heat_is_carried_cm-1": {"50%": 19, "90%": 49}, "percent_of_heat_by_frequency_cm-1": {"0 to 10": 12, "10 to 20": 40, "20 to 30": 25, "30 to 40": 11, "40 to 50": 3, "50 to 60": 2, "60 to 70": 1, "70 to 80": 1, "80 to 90": 1, "over 90": 5}, "percent_of_heat_by_branch": {"1": 25, "2": 26, "3": 28, "4": 3, "5": 1, "6": 5, "7 to 27": 12}, "modes_that_carry_the_most_heat": [{"branch": 3, "at": "q = (1/11, 1/11, 1/11)", "equivalent_wavevectors": 8, "frequency_cm-1": 10, "speed_km_per_s": 2.2, "lifetime_ps": 32, "percent_of_heat": 7.0}, {"branch": 3, "at": "q = (2/11, 0, 0)", "equivalent_wavevectors": 6, "frequency_cm-1": 10, "speed_km_per_s": 1.9, "lifetime_ps": 48, "percent_of_heat": 5.6}, {"branch": 1, "at": "q = (3/11, 1/11, 1/11)", "equivalent_wavevectors": 24, "frequency_cm-1": 10, "speed_km_per_s": 1.3, "lifetime_ps": 23, "percent_of_heat": 3.8}, {"branch": 3, "at": "q = (3/11, 1/11, 1/11)", "equivalent_wavevectors": 24, "frequency_cm-1": 18, "speed_km_per_s": 2.0, "lifetime_ps": 9.6, "percent_of_heat": 3.8}, {"branch": 2, "at": "q = (3/11, 1/11, 1/11)", "equivalent_wavevectors": 24, "frequency_cm-1": 11, "speed_km_per_s": 1.2, "lifetime_ps": 16, "percent_of_heat": 2.4}, {"branch": 2, "at": "q = (1/11, 1/11, 1/11)", "equivalent_wavevectors": 8, "frequency_cm-1": 5, "speed_km_per_s": 1.1, "lifetime_ps": 45, "percent_of_heat": 2.2}, {"branch": 1, "at": "q = (1/11, 1/11, 1/11)", "equivalent_wavevectors": 8, "frequency_cm-1": 5, "speed_km_per_s": 1.1, "lifetime_ps": 45, "percent_of_heat": 2.2}, {"branch": 1, "at": "q = (2/11, 0, 0)", "equivalent_wavevectors": 6, "frequency_cm-1": 7, "speed_km_per_s": 1.3, "lifetime_ps": 38, "percent_of_heat": 2.2}], "heat_capacity_weighted_anharmonic_linewidth_percent_of_frequency": 6.3, "cubic_forces_at_classical_thermal_displacements_percent_of_harmonic": 24, "four_phonon_percent_of_heat_carrying_phonons_scattering": 19, "tunnelling_percent_of_conductivity": 17}, "ground_state": {"method": "r²SCAN+rVV10", "program": "dft", "energy_above_hull_meV_per_atom": 0, "magnetic_order": "none"}, "notes_on_the_results": {"notes": ["The conductivity would be 34% higher without four-phonon scattering, and 2% lower in the relaxation-time approximation.", "Our own correction for the longest sound waves, which phono3py's mesh samples poorly, gives 9% of the conductivity.", "The grains' walls are taken to scatter every phonon. The conductivity in grains includes 0.06 W/(m K) of tunnelling, which was calculated again with the walls' scattering added to the modes' widths.", "Tunnelling isn't calculated again for the mean values without four-phonon scattering and with one isotope of each element, but is held at 0.06 W/(m K).", "By the fitted force constants, the lowest optical mode at Γ is 27 cm⁻¹, with 100% of its kinetic energy on I; and the lowest mode of the waves that double the cell, at L, is 20 cm⁻¹, moving the atoms mostly across the wavevector, with 67% of its kinetic energy on I, 18% on Pt and 15% on Cs. Under 40 cm⁻¹ the fit can be off by tens of cm⁻¹, and can hide a weak instability. A mode can be low because its atoms are heavy, so these shares needn't show which atom is held most loosely.", "At 300 K its phonons are strongly damped. Heat then also shifts their frequencies, which is left out, and can change the value by a third or more.", "A separate calculation of its harmonic spectrum, by frozen waves, found no imaginary mode at its own wavevectors.", "The remaining notes are on the crystal's structure and ground state.", "Learned potentials relaxed some other structures of this formula and put them higher, and DFT didn't calculate them, so one may still be lower.", "In our tests on compounds of Rh, Ir, Pd, Pt or Au with oxygen or a halogen, so narrow a gap in r²SCAN+rVV10 was typically 45 to 65% narrower than HSE06's, which may itself be too wide."]}, "run_times": {"this_property": ["Drawing of randomly displaced supercells: 1 s on 4 vCPUs (Intel Xeon).", "r²SCAN+rVV10 single point, 6 runs (27 atoms, 4 k-points): 15 to 19 s each on 4 vCPUs (AMD EPYC), summing to 1.7 min.", "r²SCAN+rVV10 single point, 54 runs: from 9 s (45 atoms, 4 k-points) to 28 s (45 atoms, 12 k-points) on 16 vCPUs (AMD EPYC), summing to 13 min.", "r²SCAN DFPT permittivity and Born charges with their ground state (9 atoms, 5×5×5 k-mesh, further k-points of its own for the field's response): 26 s on 16 vCPUs (AMD EPYC).", "phono3py and FourPhonon, phonon Boltzmann transport with three-phonon scattering and randomly sampled four-phonon processes, after a fit of force constants to given forces (9 atoms, 1,331 three-phonon q-points): 59 s on 16 vCPUs (Intel Xeon).", "Together these used 3.9 vCPU-hours."]}}